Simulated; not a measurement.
{"formula": "BiU3O4", "space_group": "P4/mmm", "property": "relaxed structure and formation energy", "method": {"name": "r²SCAN+U (U = 1 eV on uranium)", "program": "dft", "known_error": "On oxides and halides of Ce and uranium in our tests, it missed measured formation enthalpies by 0.04 eV per atom on average."}, "notes": ["A learned potential took the relaxation's first steps, and DFT finished it. No distortion of lower symmetry was looked for, except any that an order of spins or orbitals brings, so the crystal may be unstable against one.", "The values with spin–orbit coupling rest on a further run, with no atom moved and the spins started along c. All the others leave it out. Without spin–orbit coupling, the formation energy of a compound of Pb or Bi is probably too low.", "The hull is built from a list of measured and predicted phases of these elements, in the same method. Most of those were relaxed by a learned potential and then loosely by DFT, which in a few left the potential's cell as it was.", "The energies of the metals with a U, and of O₂, F₂ and Cl₂, each have a shift that is fitted to measured formation enthalpies.", "The states at the Fermi level are averaged over about 0.1 eV.", "A label such as U1 counts that element's sites, in the structure's order.", "Our list of phases has no other structure of this formula, so none was compared.", "The moments on uranium are the spins alone, without the orbital moment, which opposes the spin and is usually as large or larger. The real moments on uranium, and their order, may be quite different, and in many such metals they vanish.", "Uranium has no stable isotope, so this crystal is radioactive.", "The formation energy isn't corrected for spin–orbit coupling.", "r²SCAN+U can choose the wrong magnetic order, or give one to a crystal that really has none."], "caution": "Some of these results are doubtful; see the notes after them.", "structure": {"cell": {"a": 3.949, "c": 9.413}, "sites": [["Bi", "1a", 0, 0, 0], ["U", "1b", 0, 0, 0.5], ["U", "2h", 0.5, 0.5, 0.2233], ["O", "4i", 0, 0.5, 0.3544]], "relaxed_in": "r²SCAN+U (U = 1 eV on uranium)", "before_relaxation": {"source": "a guess, made by putting other elements into another crystal's structure, and relaxing or resizing it with learned potentials", "left_out_as_compressed": true, "compared_with": "the relaxed cell, which is over 3% larger"}}, "values": {"formation_energy_eV_per_atom": -2.882, "energy_above_hull_meV_per_atom": 4, "band_gap_eV": 0.0, "states_at_fermi_level_per_eV_per_atom": 0.37, "unenhanced_sommerfeld_coefficient_mJ_per_K2_per_mol_of_atoms": 0.88, "density_g_per_cm3": 11.17, "volume_Å3_per_atom": 18.35, "magnetic_order": "ferromagnetic", "kind_of_order_is_decided_in_this_method": true, "net_moment_μB_per_formula_unit": 7.33, "band_gap_with_spin_orbit_eV": 0.0, "states_at_fermi_level_with_spin_orbit_per_eV_per_atom": 0.46, "dimensions_of_bonding": 3, "is_polar": false, "nearest_neighbours_Å": {"U–O": 2.33, "Bi–U": 3.49}, "neighbours": {"Bi": "8 U at 3.49 Å", "U1": "8 O at 2.40 Å [UO₈ cube]", "U2": "4 O at 2.33 Å and 4 Bi at 3.49 Å", "O": "4 U (2 at 2.33 and 2 at 2.40 Å)"}, "shortest_distances_of_other_pairs_Å": {"U–U": 3.82, "Bi–Bi": 3.95}, "lowest_mixture_of_other_formulas": [{"formula": "BiU2O2", "space_group": "I4/mmm", "share_of_atoms": 0.625, "formation_energy_eV_per_atom": -2.401, "structure_is_by_analogy": true}, {"formula": "UO2", "space_group": "Cmce", "share_of_atoms": 0.375, "formation_energy_eV_per_atom": -3.696, "structure_is_from": "our own calculations"}], "energy_above_that_mixture_meV_per_atom": 4, "lower_form_from_the_search_of_magnetic_orders": {"space_group": "P-1", "cell": {"a": 5.579, "b": 5.594, "c": 10.15, "alpha": 105.61, "beta": 104.94, "gamma": 90.58}, "sites": [["Bi", "2i", 0.2489, 0.2502, 0.4999], ["U", "1a", 0, 0, 0], ["U", "1e", 0.5, 0.5, 0], ["U", "2i", 0.1464, 0.6384, 0.2767], ["U", "2i", 0.3573, 0.8652, 0.7232], ["O", "2i", 0.1613, 0.6788, 0.8515], ["O", "2i", 0.1636, 0.1815, 0.8565], ["O", "2i", 0.3335, 0.8213, 0.1403], ["O", "2i", 0.3387, 0.3227, 0.1464]]}}, "notes_on_the_results": {"notes": ["Through its 8 O, U1 shares edges with 12 U. Through its 4 O, U2 shares edges with 4 U, and corners with 4 U (U–O–U 116°). That count leaves out Bi.", "The search of magnetic orders also led to another form, with space group C2/m and 18.35 Å³ per atom, which is 5 meV per atom lower, and which the energy above the hull doesn't count. That form is ferromagnetic, with moments of up to 2.14 μB within atomic spheres.", "That form is given in the lower symmetry that it has within 0.03 Å.", "Neighbours in that form: Bi has 8 U at 3.48 to 3.52 Å. U1 and U2 have 8 O at 2.33 to 2.49 Å [UO₈ cube]. U3 and U4 have 4 O at 2.31 to 2.37 Å and 4 Bi at 3.48 to 3.52 Å. O1, O2, O3 and O4 have 4 U at 2.31 to 2.49 Å. The shortest U–U distance is 3.75 Å and Bi–Bi 3.92 Å.", "The other values and the later notes are of the crystal, and not of that form.", "The formation energy is relative to rhombohedral Bi, uranium's fitted energy and O₂'s fitted energy.", "The relaxed crystal is itself among the listed phases, one built by analogy with a form of BiU₃N₄.", "An order of the f orbitals strains the crystal by up to 2.0% and shifts atoms by up to 0.04 Å, which is averaged out in the structure that is given. Before that averaging, U2 has 4 O (2 at 2.30, 1 at 2.34 and 1 at 2.38 Å); U1 has 8 O (4 at 2.37, 2 at 2.43 and 2 at 2.44 Å).", "Occupations of the f shells' natural orbitals, out of 1 for each spin, with U = 1 eV on uranium: U1, majority 0.99, 0.98, 0.24, 0.12, 0.07, 0.06, 0.05 and minority 0.11, 0.05 × 2, 0.04, 0.03 × 3; U2, majority 0.95, 0.92, 0.73, 0.05, 0.04 × 3 and minority 0.05 × 2, 0.03 × 3, 0.02 × 2. These 5f orbitals are found without spin–orbit coupling, which would mix them, so the real states are combinations of them.", "The electrons with a U may settle in several states, and this is the lowest that a search found in this cell. The orbitals with a U have less symmetry than the starting structure, and the atoms were free to follow. An order of f orbitals can distort a crystal far more here than it really does.", "The crystal comes out as a metal with its U, which suits insulators: a U favours moments, and an order of charges or orbitals that would open a gap can be missed."]}, "run_times": {"relaxation_and_ground_state": ["The learned potential PET-OMat, first guess at the structure, which DFT may not use (8 atoms): 7 s on 4 vCPUs (AMD EPYC).", "r²SCAN+U single point, 13 runs (8 atoms): from 11 s (32 k-points, spin-polarised, light settings) to 2.6 min (72 k-points, spin-polarised) on 4 vCPUs (AMD EPYC), summing to 12 min.", "r²SCAN+U single point, 17 runs (16 atoms, spin-polarised): from 21 s (64 k-points, light settings) to 6.6 min (36 k-points) on 16 vCPUs, summing to 37 min.", "r²SCAN+U search for the lowest filling of the orbitals, 4 runs (spin-polarised, light settings): from 47 s (8 atoms, 16 k-points) to 5.2 min (16 atoms, 12 k-points) on 4 vCPUs (AMD EPYC), summing to 10 min.", "r²SCAN+U relaxation, 6 runs (spin-polarised): from 1.7 min (8 atoms, 294 k-points, 7 steps) to 63 min (8 atoms, 256 k-points, 26 steps) on 16 vCPUs, summing to 2.8 h.", "r²SCAN+U relaxation, 5 runs (spin-polarised): from 22 min (8 atoms, 648 k-points, 11 steps) to 41 min (16 atoms, 324 k-points, 3 steps) on 32 vCPUs, summing to 2.5 h.", "r²SCAN+U relaxation, with its SCF unconverged, 7 runs (spin-polarised): from 2.2 min (8 atoms, 256 k-points) to 24 min (8 atoms, 576 k-points, 9 steps) on 16 vCPUs, summing to 69 min.", "r²SCAN+U single point, with its SCF unconverged (16 atoms, 64 k-points, spin-polarised, light settings): 94 s on 16 vCPUs (AMD EPYC).", "r²SCAN+U single point with band energies (8 atoms, 648 k-points, bands at 709 k-points, spin-polarised): 4.8 min on 16 vCPUs (Intel Xeon).", "r²SCAN+U single point with density of states (8 atoms, 128 k-points, 1,024-point k-mesh for the density of states, spin-polarised): 87 s on 16 vCPUs (Intel Xeon).", "r²SCAN+U+SOC single point with density of states (8 atoms, 128 k-points, 1,024-point k-mesh for the density of states): 9.9 min on 16 vCPUs (Intel Xeon).", "Together these used 160 vCPU-hours."]}}